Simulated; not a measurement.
{"material": "AlN with Zn on 8.33% of the cation sites and Hf on 8.33% of the cation sites, stress-free", "series": ["AlN with 4 X on cation sites and 4 Hf on cation sites, in a cell of 48 formula units, stress-free: the element X changes", "AlN with 4 Zn on cation sites and 4 X on cation sites, in a cell of 48 formula units, stress-free: the element X changes", "AlN with n Zn on cation sites and n Hf on cation sites, in a cell of 48 formula units, stress-free: the number n changes", "Wurtzites with 4 Zn on cation sites and 4 Hf on cation sites, in a cell of 48 formula units, stress-free: the host changes"], "method": "Plane-wave PAW DFT in our DFT code, with static nuclei, in a neutral periodic cell of 48 formula units, Al40Zn4Hf4N48. Structures were searched with the learned potential PET-MAD, which also proposed the steps, and relaxed on r²SCAN+rVV10's forces at the k-point (¼, ¼, ¼). Values in r²SCAN, PBEsol and LDA are each relaxed again in that functional, on its own lattice, and HSE06's are single points on the r²SCAN+rVV10 structures. Energies, gaps and charges are taken on four k-points that include Γ, after a search for lower electronic states, which also tries spin in the main method, and in the others if the gap is narrow. A gap is between the last filled and the first empty level there, a defect's included. The smooth cutoff is centred at 570 eV, or 510 eV in HSE06. The cell's size and c/a are free, and it keeps its hexagonal or cubic shape. The cations are in one fixed quasi-random arrangement. Coordinations are Hoppe's effective ones, with their weighted bond lengths. The layered structure is the wurtzite's own cell, relaxed with each column's mean buckling held at zero, so it needn't be a minimum. Rock salt and zinc blende have a quasi-random arrangement of their own. Two cells' levels are lined up by the mean electrostatic potential at their N atoms. There is no vibrational, surface or interface energy.", "known_errors": ["The checks against measurements give mean differences, for r²SCAN+rVV10 unless another method is named. Our marks were set beforehand. A value's is in brackets, and changes between compositions or stresses have to be within 50% of their size, with 80% going the right way.", "The lattice constant a, against AlScN and GaScN films: 0.8% off on 13 values (mark 1%); the changes are 31% off; 9 of 9 go the right way. This met our marks.", "The ratio c/a, against AlScN, AlBN, GaScN and ZnMgO films: 0.9% off on 20 values (mark 1.5%); the changes are 33% off; 12 of 12 go the right way. This met our marks.", "The HSE06 gap, against AlScN, AlBN, AlYN and ZnMgO films: 12% off on 13 values (mark 10%); the changes are 39% off; 7 of 8 go the right way. This missed our marks.", "The dopant's share past which rock salt is lower than wurtzite, against where it first appears in films: 33% off on 4 values (mark 25%). This missed our marks. It's 49% against 35 to 40% in AlScN, 37% against 58% in ZnMgO, and 19% against 30% in AlCrN.", "Other dopants weren't checked, nor the effects of vacancies or strain.", "VASP's r²SCAN+rVV10 differs by 1% on 7 energies (of 339 meV per formula unit on average).", "In undoped crystals, on 33 energies (of 350 meV per formula unit on average), the differences from the RPA are 3% for r²SCAN+rVV10, 5% for r²SCAN, 9% for PBEsol, 6% for LDA and 4% for HSE06.", "A doped cell's stress-free phases are searched twice, the second time harder. So a lower form may remain.", "Another quasi-random arrangement of the dopants changed 36 energies between phases by 5% on average, and 27 meV per formula unit at most."], "energy_over_the_wurtzite_phase_meV_per_formula_unit": {"layered hexagonal (held flat)": {"r²SCAN+rVV10": 185.8, "r²SCAN": 195.8, "PBEsol": 153.6, "LDA": 151.5, "HSE06": 183.4, "methods_agree_on_the_sign": "yes"}, "rock salt": {"r²SCAN+rVV10": 285.4, "r²SCAN": 329.4, "PBEsol": 202.5, "LDA": 191.6, "HSE06": 283.2, "methods_agree_on_the_sign": "yes"}, "zinc blende": {"r²SCAN+rVV10": 38.0, "r²SCAN": 38.2, "PBEsol": 34.4, "LDA": 34.6, "HSE06": 44.6, "methods_agree_on_the_sign": "yes"}}, "lowest_of_these": {"r²SCAN+rVV10": "wurtzite", "r²SCAN": "wurtzite", "PBEsol": "wurtzite", "LDA": "wurtzite", "HSE06": "wurtzite"}, "changes": {"from": "AlN, stress-free", "the layered hexagonal (held flat) phase's energy over the wurtzite phase's, in meV per formula unit": {"r²SCAN+rVV10": -31.6, "r²SCAN": -31.6, "PBEsol": -31.1, "LDA": -29.7, "HSE06": -32.5, "methods_agree_on_the_sign": "yes"}, "the rock salt phase's energy over the wurtzite phase's, in meV per formula unit": {"r²SCAN+rVV10": -15.5, "r²SCAN": -12.8, "PBEsol": -6.2, "LDA": -2.4, "HSE06": -7.2, "methods_agree_on_the_sign": "yes"}, "the zinc blende phase's energy over the wurtzite phase's, in meV per formula unit": {"r²SCAN+rVV10": -9.9, "r²SCAN": -10.1, "PBEsol": -10.1, "LDA": -10.5, "HSE06": -7.7, "methods_agree_on_the_sign": "yes"}, "the wurtzite phase's gap, in eV": {"r²SCAN+rVV10": -1.98, "r²SCAN": -1.96, "PBEsol": -1.6, "LDA": -1.93, "HSE06": -1.89, "methods_agree_on_the_sign": "yes"}, "the wurtzite phase's last filled and first empty levels, in eV": {"HSE06": [0.74, -1.16]}}, "phases": {"wurtzite": {"search": "PET-MAD relaxed 51 starts, of which 51 kept this phase, and r²SCAN+rVV10 refined 2.", "r²SCAN+rVV10": {"a_A": 3.162, "c_A": 5.007, "c_over_a": 1.584, "mean_u": 0.3852, "least_and_most_buckling_of_a_column_A": [0.34, 0.64], "volume_per_cation_site_A3": 21.67, "by_element": {"Al": {"coordination": 4.0, "bond_A": 1.894, "bader_charge_e": 2.5}, "Zn": {"coordination": 3.9, "bond_A": 2.035, "bader_charge_e": 1.09}, "Hf": {"coordination": 4.0, "bond_A": 2.037, "bader_charge_e": 2.33}, "N": {"coordination": 3.9, "bond_A": 1.911, "bader_charge_e": -2.37}}}, "r²SCAN": {"a_A": 3.166, "c_A": 5.016}, "PBEsol": {"a_A": 3.169, "c_A": 5.012}, "LDA": {"a_A": 3.143, "c_A": 4.97}, "gap_eV": {"r²SCAN+rVV10": 2.91, "r²SCAN": 2.94, "PBEsol": 2.51, "LDA": 2.49, "HSE06": 3.74}}, "layered hexagonal (held flat)": {"r²SCAN+rVV10": {"a_A": 3.335, "c_A": 4.254, "c_over_a": 1.276, "mean_u": 0.5, "least_and_most_buckling_of_a_column_A": [0.0, 0.0], "volume_per_cation_site_A3": 20.49, "by_element": {"Al": {"coordination": 4.5, "bond_A": 1.948, "bader_charge_e": 2.52}, "Zn": {"coordination": 4.7, "bond_A": 2.075, "bader_charge_e": 1.15}, "Hf": {"coordination": 4.8, "bond_A": 2.07, "bader_charge_e": 2.35}, "N": {"coordination": 4.5, "bond_A": 1.966, "bader_charge_e": -2.39}}}, "r²SCAN": {"a_A": 3.338, "c_A": 4.263}, "PBEsol": {"a_A": 3.345, "c_A": 4.255}, "LDA": {"a_A": 3.319, "c_A": 4.214}, "gap_eV": {"r²SCAN+rVV10": 2.8, "r²SCAN": 2.82, "PBEsol": 2.38, "LDA": 2.35, "HSE06": 3.56}, "last_filled_and_first_empty_levels'_shifts_from_the_wurtzite_phase_eV": {"HSE06": [0.68, 0.5]}}, "rock salt": {"search": "PET-MAD relaxed 51 starts, of which 51 kept this phase, and r²SCAN+rVV10 refined 2.", "r²SCAN+rVV10": {"a_A": 4.12, "volume_per_cation_site_A3": 17.49, "by_element": {"Al": {"coordination": 5.9, "bond_A": 2.037, "bader_charge_e": 2.54}, "Hf": {"coordination": 5.9, "bond_A": 2.131, "bader_charge_e": 2.41}, "Zn": {"coordination": 5.8, "bond_A": 2.139, "bader_charge_e": 1.2}, "N": {"coordination": 5.8, "bond_A": 2.051, "bader_charge_e": -2.42}}}, "r²SCAN": {"a_A": 4.126}, "PBEsol": {"a_A": 4.128}, "LDA": {"a_A": 4.093}, "gap_eV": {"r²SCAN+rVV10": 2.64, "r²SCAN": 2.67, "PBEsol": 2.15, "LDA": 2.09, "HSE06": 3.44}, "last_filled_and_first_empty_levels'_shifts_from_the_wurtzite_phase_eV": {"HSE06": [0.31, 0.01]}}, "zinc blende": {"search": "PET-MAD relaxed 51 starts, of which 51 kept this phase, and r²SCAN+rVV10 refined 2.", "r²SCAN+rVV10": {"a_A": 4.43, "volume_per_cation_site_A3": 21.73, "by_element": {"Al": {"coordination": 4.0, "bond_A": 1.895, "bader_charge_e": 2.49}, "Hf": {"coordination": 4.0, "bond_A": 2.029, "bader_charge_e": 2.29}, "Zn": {"coordination": 4.0, "bond_A": 2.033, "bader_charge_e": 1.06}, "N": {"coordination": 3.9, "bond_A": 1.912, "bader_charge_e": -2.35}}}, "r²SCAN": {"a_A": 4.436}, "PBEsol": {"a_A": 4.438}, "LDA": {"a_A": 4.402}, "gap_eV": {"r²SCAN+rVV10": 2.37, "r²SCAN": 2.4, "PBEsol": 1.92, "LDA": 1.93, "HSE06": 3.1}, "last_filled_and_first_empty_levels'_shifts_from_the_wurtzite_phase_eV": {"HSE06": [0.26, -0.37]}}}, "r²SCAN+rVV10_structure_of_the_wurtzite_phase": {"cell_A": [[9.485, 0.0, 0.0], [0.0, 10.952, 0.0], [0.0, 0.0, 10.014]], "fractional_positions": {"Al": "0.9992 0.9999 0.9982; 0.1658 0.2467 0.9985; 0.0019 0.1614 0.2510; 0.1651 0.4079 0.2494; 0.9996 0.9991 0.5019; 0.1644 0.2444 0.5023; 0.0001 0.1654 0.7499; 0.1638 0.4124 0.7536; 0.0049 0.5026 0.9945; 0.1603 0.7556 0.9944; 0.0019 0.6727 0.2541; 0.1637 0.9252 0.2516; 0.9976 0.5007 0.5079; 0.1623 0.7584 0.5046; 0.0004 0.6681 0.7497; 0.1658 0.9198 0.7507; 0.3330 0.0006 0.9967; 0.5011 0.2472 0.9987; 0.3321 0.1666 0.2499; 0.5002 0.4028 0.2474; 0.5028 0.2426 0.5018; 0.3341 0.1644 0.7504; 0.3326 0.4925 0.9981; 0.4997 0.7561 0.9894; 0.4998 0.9295 0.2542; 0.5011 0.7589 0.5093; 0.4993 0.9205 0.7508; 0.8324 0.2443 0.9933; 0.6660 0.1594 0.2517; 0.6686 0.9986 0.5009; 0.8336 0.2452 0.5057; 0.6652 0.1649 0.7503; 0.8344 0.4156 0.7544; 0.6624 0.4984 0.9892; 0.8380 0.7536 0.9930; 0.8365 0.9232 0.2522; 0.6713 0.4979 0.5119; 0.8366 0.7529 0.5075; 0.6685 0.6688 0.7513; 0.8343 0.9185 0.7509", "Zn": "0.3320 0.0025 0.5030; 0.5015 0.4097 0.7533; 0.3312 0.6710 0.7564; 0.6671 0.9999 0.0000", "Hf": "0.3277 0.6699 0.2268; 0.3345 0.4973 0.4992; 0.8372 0.4126 0.2429; 0.6683 0.6735 0.2471", "N": "0.9994 0.0023 0.1892; 0.1623 0.2471 0.1895; 0.9979 0.1653 0.4411; 0.1519 0.4114 0.4386; 0.9991 0.0023 0.6907; 0.1652 0.2486 0.6921; 0.0003 0.1660 0.9398; 0.1654 0.4137 0.9437; 0.0136 0.5085 0.1876; 0.1511 0.7624 0.1868; 0.9991 0.6646 0.4432; 0.1550 0.9150 0.4364; 0.9999 0.4993 0.6963; 0.1561 0.7568 0.6911; 0.0006 0.6657 0.9395; 0.1651 0.9189 0.9420; 0.3312 0.0023 0.1907; 0.5028 0.2420 0.1909; 0.3322 0.1812 0.4354; 0.5173 0.4106 0.4377; 0.3311 0.0000 0.7032; 0.4998 0.2373 0.6868; 0.3324 0.1682 0.9430; 0.4979 0.4147 0.9555; 0.3330 0.4832 0.1990; 0.5018 0.7682 0.1828; 0.3334 0.6788 0.4381; 0.5100 0.9141 0.4394; 0.3221 0.4961 0.6955; 0.5090 0.7546 0.6947; 0.3300 0.6639 0.9768; 0.4902 0.9149 0.9372; 0.6696 0.9983 0.2031; 0.8342 0.2370 0.1868; 0.6708 0.1655 0.4417; 0.8348 0.4153 0.4474; 0.6694 0.9997 0.6909; 0.8344 0.2508 0.6940; 0.6663 0.1763 0.9364; 0.8360 0.4170 0.9506; 0.6562 0.4964 0.1844; 0.8453 0.7570 0.1871; 0.6678 0.6653 0.4507; 0.8353 0.9146 0.4428; 0.6780 0.5047 0.6968; 0.8346 0.7507 0.6945; 0.6677 0.6676 0.9472; 0.8443 0.9129 0.9370"}}, "run_times": ["one phase's search with PET-MAD, and its r²SCAN+rVV10 relaxations in our DFT code (96 atoms): 215 s on 4 vCPUs (AMD EPYC).", "one phase's search with PET-MAD, and its r²SCAN+rVV10 relaxations in our DFT code, 5 runs (96 atoms): 105 to 272 s each on 8 vCPUs (AMD EPYC).", "one route's r²SCAN+rVV10 relaxations and elastic bands in our DFT code, with starts and steps from PET-MAD (96 atoms): 563 s on 8 vCPUs (AMD EPYC).", "r²SCAN+rVV10 single points in our DFT code, with a search for lower electronic states and Bader charges (96 atoms): 388 s on 16 vCPUs (AMD EPYC).", "the phases, bands and saddle relaxed again in r²SCAN, in our DFT code, with steps from PET-MAD (96 atoms): 457 s on 8 vCPUs (AMD EPYC).", "r²SCAN single points in our DFT code, with a search for lower electronic states (96 atoms): 152 s on 16 vCPUs (AMD EPYC).", "the phases, bands and saddle relaxed again in PBEsol, in our DFT code, with steps from PET-MAD (96 atoms): 423 s on 8 vCPUs (AMD EPYC).", "PBEsol single points in our DFT code, with a search for lower electronic states (96 atoms): 52 s on 16 vCPUs (AMD EPYC).", "the phases, bands and saddle relaxed again in LDA, in our DFT code, with steps from PET-MAD (96 atoms): 429 s on 8 vCPUs (AMD EPYC).", "LDA single points in our DFT code, with a search for lower electronic states (96 atoms): 39 s on 16 vCPUs (AMD EPYC).", "HSE06 single points in our DFT code, with a search for lower electronic states (96 atoms): 44 s on one H200."]}